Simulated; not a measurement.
{"formula": "Bi12GeO20", "space_group": "I23", "property": "lattice thermal conductivity", "of": {"temperature_K": 300}, "method": {"name": "the phonons' Boltzmann equation with three-phonon, four-phonon and isotope scattering, and wave-like tunnelling between branches, on forces from r²SCAN", "program": "The DFT code, phono3py 4.13 and FourPhonon 1.3, with our own scripts for the force constants", "known_error": "In our test of r²SCAN near 300 K on 7 crystals with such strongly damped phonons, it was typically a factor of 1.4 from the measured value, and mostly too low."}, "notes": ["The conductivity is a mean over directions, for the perfect lattice as it is at 0 K, whether or not that survives to this temperature.", "The force constants were fitted to the forces in 44 randomly displaced supercells, with Born charges found by perturbation theory with r²SCAN.", "The strongest bonds set the cubic forces' share, which says little of a loosely held atom.", "The carriers' medians are weighted by the heat that each mode carries, and that of the free path needn't be the product of the other two. These medians follow whichever modes still carry the heat, so more scattering can raise them.", "Branches are counted from the lowest at each wavevector.", "The phonons' mesh has 125 wavevectors, and a listed mode's share of the heat is that of all its equivalent wavevectors together. The modes nearest Γ also stand for the longer waves that the mesh misses, so their shares, and those of the lowest frequencies, depend on the mesh. The four-phonon rates are sampled at random, so the lifetime and share of a mode that is scattered mostly that way can be far off.", "Tunnelling between branches is in the conductivity, and is left out of the shares of the heat and of the medians.", "The grains' walls are taken to scatter every phonon.", "Wavevectors q are in the reciprocal axes of the conventional cell.", "The vibrations are calculated without spin–orbit coupling, which can shift them with such heavy atoms.", "The remaining notes are on the crystal's structure and ground state.", "With spin–orbit coupling a gap in r²SCAN is usually too narrow, so it needn't be nearer the real one than the gap without."], "caution": "Some of these results are doubtful; see the notes after them.", "values": {"conductivity_W_per_m_K": 0.96, "isotopically_pure_conductivity_W_per_m_K": 0.96, "conductivity_in_100_nm_grains_W_per_m_K": 0.89, "frequency_below_which_heat_is_carried_in_100_nm_grains_cm-1": {"50%": 30, "90%": 249}, "percent_of_heat_by_the_lowest_three_branches_in_100_nm_grains": 61, "lattice_thermal_diffusivity_mm2_per_s": 0.44, "isochoric_heat_capacity_MJ_per_m3_K": 2.16, "heat_carriers": {"median_free_path_nm": 9.2, "median_speed_km_per_s": 1.6, "median_lifetime_ps": 6.0, "percent_of_heat_capacity_that_carries_half_the_heat": 0.46}, "frequency_below_which_heat_is_carried_cm-1": {"50%": 30, "90%": 227}, "percent_of_heat_by_frequency_cm-1": {"0 to 50": 70, "50 to 100": 10, "100 to 150": 4, "150 to 200": 4, "200 to 250": 4, "250 to 300": 2, "300 to 350": 2, "over 350": 5}, "percent_of_heat_by_branch": {"1": 21, "2": 28, "3": 17, "4": 1, "5": 1, "6": 2, "7 to 99": 30}, "modes_that_carry_the_most_heat": [{"branch": 2, "at": "q = (1/5, 1/5, 0)", "equivalent_wavevectors": 12, "frequency_cm-1": 21, "speed_km_per_s": 2.0, "lifetime_ps": 15, "percent_of_heat": 18.6}, {"branch": 3, "at": "q = (1/5, 1/5, 0)", "equivalent_wavevectors": 12, "frequency_cm-1": 30, "speed_km_per_s": 2.9, "lifetime_ps": 6.2, "percent_of_heat": 15.9}, {"branch": 1, "at": "q = (1/5, 1/5, 0)", "equivalent_wavevectors": 12, "frequency_cm-1": 16, "speed_km_per_s": 1.6, "lifetime_ps": 15, "percent_of_heat": 12.6}, {"branch": 1, "at": "q = (2/5, 1/5, 1/5)", "equivalent_wavevectors": 24, "frequency_cm-1": 27, "speed_km_per_s": 1.3, "lifetime_ps": 6.9, "percent_of_heat": 5.0}, {"branch": 2, "at": "q = (2/5, 1/5, 1/5)", "equivalent_wavevectors": 24, "frequency_cm-1": 30, "speed_km_per_s": 1.4, "lifetime_ps": 4.8, "percent_of_heat": 4.5}, {"branch": 2, "at": "q = (2/5, 0, 0)", "equivalent_wavevectors": 6, "frequency_cm-1": 22, "speed_km_per_s": 1.5, "lifetime_ps": 8.9, "percent_of_heat": 2.7}, {"branch": 6, "at": "q = (2/5, 0, 0)", "equivalent_wavevectors": 6, "frequency_cm-1": 46, "speed_km_per_s": 1.9, "lifetime_ps": 3.6, "percent_of_heat": 1.6}, {"branch": 1, "at": "q = (2/5, 0, 0)", "equivalent_wavevectors": 6, "frequency_cm-1": 21, "speed_km_per_s": 1.2, "lifetime_ps": 7.4, "percent_of_heat": 1.5}], "heat_capacity_weighted_anharmonic_linewidth_percent_of_frequency": 5.8, "cubic_forces_at_classical_thermal_displacements_percent_of_harmonic": 16, "four_phonon_percent_of_heat_carrying_phonons_scattering": 24, "tunnelling_percent_of_conductivity": 54}, "structure": {"cell": {"a": 10.191}, "sites": [["Bi", "24f", 0.0165, 0.1762, 0.6813], ["Ge", "2a", 0, 0, 0], ["O", "8c", 0.1004, 0.1004, 0.1004], ["O", "8c", 0.3049, 0.3049, 0.3049], ["O", "24f", 0.0127, 0.3663, 0.2514]], "relaxed_in": "r²SCAN", "starting_structure": "a measured one from the Crystallography Open Database"}, "ground_state": {"method": "r²SCAN", "program": "dft", "energy_above_hull_meV_per_atom": 0, "magnetic_order": "none"}, "notes_on_the_results": {"notes": ["The conductivity would be 16% higher without four-phonon scattering, and unchanged in the relaxation-time approximation.", "Our own correction for the longest sound waves, which phono3py's mesh samples poorly, gives 10% of the conductivity.", "Tunnelling isn't calculated again for the mean values without four-phonon scattering, with one isotope of each element and in grains, but is held at 0.51 W/(m K).", "By the fitted force constants, the lowest optical mode at Γ is 45 cm⁻¹, with 95% of its kinetic energy on Bi; and the lowest mode of the waves that double the cell, at H, is 26 cm⁻¹, with 94% of its kinetic energy on Bi. Under 40 cm⁻¹ the fit can be off by tens of cm⁻¹, and can hide a weak instability.", "At 300 K its phonons are strongly damped. Heat then also shifts their frequencies, which is left out, and can change the value by a third or more.", "A separate calculation of its harmonic spectrum, by frozen waves, found no imaginary mode at its own wavevectors.", "The remaining notes are on the crystal's structure and ground state.", "The ground state's band edges weren't searched for again with spin–orbit coupling, so its gap with that may be too wide.", "Without spin–orbit coupling, a wide gap in r²SCAN of an oxide of Bi is typically within about 10% of the measured edge of absorption."]}, "run_times": {"this_property": ["Drawing of randomly displaced supercells: 3 s on 4 vCPUs (AMD EPYC).", "r²SCAN single point, 48 runs: from 14 s (99 atoms, 2 k-points) to 67 s (165 atoms, 4 k-points) on 16 vCPUs (AMD EPYC), summing to 24 min.", "r²SCAN DFPT permittivity and Born charges with their ground state (33 atoms, 3×3×3 k-mesh, further k-points of its own for the field's response): 5 s on one H100 GPU.", "phono3py and FourPhonon, phonon Boltzmann transport with three-phonon scattering and randomly sampled four-phonon processes, after a fit of force constants to given forces (33 atoms, 125 three-phonon q-points): 2.4 min on 16 vCPUs (AMD EPYC).", "Together these used 7.0 vCPU-hours and 5 s of an H100."]}}